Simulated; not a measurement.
{"formula": "CaRhF6", "space_group": "P312", "property": "band gap", "method": {"name": "HSE06, without phonons or spin–orbit coupling", "program": "dft", "known_error": "In our one test on a magnet of a 4d or 5d metal HSE06's gap was about 2 eV wider than the measured one, and in 44 magnetic insulators of 3d metals it missed by 0.7 eV on average."}, "notes": ["Whether the gap is direct is judged in the zone of the magnetic cell, which is twice as large as the crystal's primitive cell and folds its bands.", "An atomic sphere holds only a third to three quarters of a 4d or 5d ion's spin.", "The remaining notes are on the crystal's structure and ground state.", "r²SCAN can choose the wrong magnetic order, or give one to a crystal that really has none."], "caution": "The crystal's structure or ground state is in some doubt; see the notes after the results.", "structure": {"cell": {"a": 5.153, "c": 4.983}, "sites": [["Ca", "1a", 0, 0, 0], ["Rh", "1d", "1/3", "2/3", 0.5], ["F", "6l", 0.0335, 0.3677, 0.2725]], "relaxed_in": "r²SCAN", "starting_structure": "a calculated one from the Alexandria database"}, "values": {"band_gap_eV": 2.31, "gap_type": "indirect", "least_direct_gap_eV": 2.37, "sizes_of_the_largest_moments_within_atomic_spheres_μB": {"Rh": 0.63}}, "ground_state": {"method": "r²SCAN", "program": "dft", "energy_above_hull_meV_per_atom": 0, "band_gap_eV": 0.45, "magnetic_order": "antiferromagnetic"}, "notes_on_the_results": {"notes": ["The remaining notes are on the crystal's structure and ground state.", "The ground state leaves out spin–orbit coupling, which is strong on Rh, and can change or remove the moments, and with them the order and any gap."]}, "run_times": {"this_property": ["HSE06 single point with band energies (16 atoms, 48 k-points, bands at 3 k-points, spin-polarised): 77 s on 16 vCPUs (AMD EPYC)."]}}